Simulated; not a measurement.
{"formula": "ZnTaNbO6", "space_group": "P-31c", "property": "Bader charges", "method": {"name": "r²SCAN, with Bader's analysis of the density", "program": "our DFT code", "known_error": "In our tests on over 100 crystals, our DFT code's and VASP's mean charges of an element differed by 0.01 e in the median, and by about 0.3 e at most, in perchlorates, where our DFT code's match a calculation with all the electrons."}, "notes": ["A Bader charge is not an oxidation state: in a salt it's usually smaller, and in an alloy it also counts how the atoms share the space.", "Our own script averages the atoms' charges, and gives any maximum of the density on a bond between two like atoms of a non-metal or metalloid to those atoms.", "The values leave out spin–orbit coupling.", "The remaining notes are on the crystal's structure and ground state.", "In a wide-gap oxide of Ti, V, Nb, Ta, Mo or W, the gap in r²SCAN is typically 0 to 15% below the measured edge of absorption, by our tests."], "caution": "The crystal's structure or ground state is in some doubt; see the notes after the results.", "values": {"mean_charges_e": {"Zn": 1.46, "Ta": 2.98, "Nb": 2.85, "O": -1.21}, "mean_basin_volumes_Å3": {"Zn": 9.5, "Ta": 9.0, "Nb": 8.9, "O": 12.8}}, "structure": {"cell": {"a": 5.186, "c": 8.923}, "sites": [["Zn", "2b", 0, 0, 0], ["Ta", "2c", "1/3", "2/3", 0.25], ["Nb", "2d", "2/3", "1/3", 0.25], ["O", "12i", 0.0005, 0.3504, 0.1323]], "relaxed_in": "r²SCAN", "starting_structure": "a calculated one from the Alexandria database"}, "ground_state": {"method": "r²SCAN", "program": "our DFT code", "energy_above_hull_meV_per_atom": 102, "magnetic_order": "none"}, "notes_on_the_results": {"notes": ["The remaining notes are on the crystal's structure and ground state.", "Another structure of this formula, one built by analogy with a form of MnTaNbO₆, in space group P2_12_12, lies 102 meV per atom below the crystal."]}, "run_times": {"this_property": ["Our DFT code, r²SCAN single point with Bader charges (18 atoms, 245 k-points): 28 s on 4 vCPUs (Intel Xeon)."]}}